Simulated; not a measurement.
{"material": "amorphous Nb₆₇Ti₃₃ oxide", "family": "optical oxide films and glasses", "design": {"base": "Nb", "second": "Ti", "second_percent": 33, "third": null, "third_percent": 0, "fourth": null, "fourth_percent": 0}, "nominal_atomic_percent": {"Nb": 20.09, "O": 70.01, "Ti": 9.9}, "method": "One cell of this glass, which learned potentials quenched from the melt and DFT then relaxed. One cell's values scatter about the glass's. Springs kept the hot anions from pairing. So fast a quench leaves more disorder than a real glass has, and the composition may really crystallise or unmix. VASP then calculated the cells in r²SCAN+rVV10 at one k-point, without spin. A cell counts as relaxed if no force is over 0.15 eV/Å. A learned potential proposes how the ions follow a strain or a field, and directions in which it slides are pinned. That can leave one cell's modulus a fifth too high. The moduli are Voigt's averages, an upper bound. Neighbours are counted within 1.32 times the cation's usual distance to its three nearest anions, and their means are over the cations. The mean bond length averages each kind of bond's median. The formation energy is from the elements' crystals and molecules, whose runs had their own cutoff and k-meshes, with no correction. The electrons' responses are plain r²SCAN's. The spectrum is of independent electrons on a finer mesh, with the empty bands raised by HSE06's shift. Tauc's line is fitted where α is 30,000 to 200,000 per cm, and no gap is given where it ends well below the cells' lowest transitions. The index is at 633 nm, from ε∞ in a finite field, with that spectrum's dispersion.", "check_against_measurements": {"summary": "Against measurements on dense films and bulk glasses of oxides and oxynitrides, this method's mean error, and its root-mean-square error in a change, were: density 1% low and 5% (45 cases); Young's modulus 18% low and 21% (29 cases); index 1% high and 3% (34 cases); dielectric constant κ 3% low and 37% (76 cases); Tauc gap 13% low and 23% (31 cases, and 1 with no value). Over amorphous materials of all sorts, they were 1% high and 2% for 50 bond lengths, and 1% high and 13% for 53 coordination numbers. No formation energy or thermal conductivity was compared.", "properties": {"density": {"bar": "met", "least_change_taken_as_resolved": "12%"}, "Young's modulus": {"bar": "missed, with an error in a change of 21% (23% among films), against a bar of 11% and 64% for predicting no change", "least_change_taken_as_resolved": "26%"}, "refractive index": {"bar": "missed, with an error in a change of 4.1% among films, against a bar of 3.5% and 19% for predicting no change", "least_change_taken_as_resolved": "7%"}, "dielectric constant κ": {"bar": "missed, with an error in a change of 37% (45% among films), against a bar of 15% and 90% for predicting no change", "least_change_taken_as_resolved": "57%"}, "Tauc gap": {"bar": "missed, with an error in a change of 23%, against a bar of 9% and 39% for predicting no change", "least_change_taken_as_resolved": "26%"}, "mean bond length": {"bar": "missed, with an error in a change of 2.7% among films, against a bar of 2% and 22% for predicting no change", "least_change_taken_as_resolved": "4%"}, "mean coordination number": {"bar": "missed, with an error in a change of 13% (15% among films), against a bar of 10% and 69% for predicting no change", "least_change_taken_as_resolved": "17%"}}}, "atoms_in_the_cell": {"Nb": 20, "O": 70, "Ti": 10}, "density_g_per_cm3": 4.319, "youngs_modulus_gpa": 80.454, "mean_coordination": 5.533, "mean_bond_length_angstrom": 1.942, "formation_energy_ev_per_atom": -2.973, "static_dielectric_constant": 25.589, "refractive_index": 2.26, "tauc_gap_ev": 4.155, "bulk_modulus_gpa": 71.741, "shear_modulus_gpa": 30.635, "electronic_dielectric_constant": 4.827, "hse06_gap_between_levels_at_gamma_ev": 4.205, "failures": [], "structure_from_the_learned_potential": {"cubic_cell_side_angstrom": 10.962, "positions_angstrom": {"Nb": [[1.126, 3.498, 7.547], [0.36, 0.324, 2.883], [9.638, 7.256, 1.081], [2.806, 1.812, 0.488], [7.087, 6.608, 2.331], [9.229, 5.334, 5.921], [8.227, 0.265, 9.094], [0.867, 6.873, 4.162], [3.608, 1.507, 5.294], [4.43, 3.347, 8.458], [4.45, 7.524, 7.768], [4.043, 7.657, 2.302], [3.021, 9.281, 4.888], [6.252, 0.608, 0.343], [6.32, 7.711, 5.452], [7.608, 3.898, 0.975], [3.546, 9.592, 10.625], [0.316, 4.076, 0.198], [1.359, 6.707, 9.602], [6.748, 1.995, 6.27]], "O": [[4.661, 1.963, 6.824], [6.384, 0.939, 9.429], [2.657, 10.871, 6.103], [0.63, 1.814, 8.159], [3.886, 9.136, 8.895], [3.22, 8.335, 6.427], [10.107, 10.83, 9.394], [1.028, 8.549, 5.302], [8.805, 2.119, 8.697], [3.625, 2.147, 9.486], [5.786, 8.778, 6.85], [10.42, 0.512, 5.88], [1.948, 2.165, 6.085], [4.365, 10.781, 4.424], [7.429, 0.516, 7.064], [0.121, 7.246, 8.326], [0.824, 9.841, 7.691], [3.297, 2.855, 3.973], [7.211, 9.476, 4.68], [6.129, 5.123, 1.301], [10.527, 1.935, 3.48], [9.37, 9.091, 6.419], [0.661, 4.554, 9.069], [8.063, 0.066, 0.056], [0.004, 10.908, 1.093], [1.737, 10.466, 3.77], [1.732, 8.413, 10.37], [9.372, 4.584, 4.205], [8.127, 3.258, 5.867], [2.114, 10.892, 10.405], [0.046, 6.995, 2.56], [1.775, 5.261, 4.256], [2.881, 6.62, 8.527], [4.106, 7.126, 0.343], [5.689, 1.77, 4.671], [3.623, 5.691, 2.374], [4.715, 8.292, 4.221], [2.465, 7.809, 3.575], [5.148, 6.421, 6.392], [8.613, 5.441, 1.665], [6.389, 6.237, 3.946], [2.238, 5.33, 10.85], [6.403, 0.009, 2.265], [4.249, 0.449, 0.426], [6.378, 3.368, 7.75], [3.304, 9.187, 1.605], [8.912, 5.086, 7.782], [3.017, 4.1, 7.527], [9.943, 10.107, 3.618], [7.974, 0.992, 4.592], [1.229, 2.511, 10.661], [5.84, 7.187, 9.039], [1.013, 4.087, 1.964], [9.597, 3.424, 0.4], [4.746, 4.638, 9.765], [7.915, 6.73, 5.879], [7.99, 2.929, 2.637], [10.24, 8.69, 0.171], [3.542, 3.435, 1.189], [8.569, 7.761, 2.633], [5.868, 7.998, 1.975], [10.76, 6.05, 10.953], [10.882, 4.11, 6.363], [7.787, 9.359, 8.865], [10.586, 6.653, 5.684], [7.881, 7.372, 0.159], [6.337, 2.422, 0.728], [1.978, 1.343, 2.017], [5.63, 9.536, 10.775], [7.534, 4.36, 10.103]], "Ti": [[6.298, 0.005, 3.971], [6.825, 8.346, 9.993], [2.589, 4.177, 2.918], [0.345, 10.095, 10.468], [0.949, 0.544, 6.857], [0.006, 8.442, 6.882], [8.983, 2.748, 4.052], [4.0, 5.292, 0.38], [8.048, 3.725, 8.55], [9.052, 10.377, 5.141]]}}, "structure_relaxed_by_dft": {"cubic_cell_side_angstrom": 10.995, "positions_angstrom": {"Nb": [[1.139, 3.514, 7.583], [0.339, 0.283, 2.891], [9.68, 7.266, 1.089], [2.772, 1.8, 0.496], [7.11, 6.665, 2.307], [9.262, 5.341, 5.92], [8.244, 0.275, 9.126], [0.874, 6.898, 4.171], [3.628, 1.516, 5.315], [4.444, 3.326, 8.492], [4.491, 7.589, 7.797], [4.061, 7.634, 2.309], [3.037, 9.309, 4.897], [6.263, 0.626, 0.335], [6.328, 7.725, 5.455], [7.664, 3.923, 0.973], [3.557, 9.648, 10.669], [0.329, 4.102, 0.179], [1.405, 6.714, 9.63], [6.782, 2.007, 6.291]], "O": [[4.692, 1.947, 6.865], [6.368, 0.908, 9.45], [2.622, 10.922, 6.062], [0.575, 1.843, 8.179], [3.89, 9.19, 8.937], [3.26, 8.402, 6.458], [10.121, 10.866, 9.431], [1.066, 8.547, 5.337], [8.781, 2.141, 8.773], [3.615, 2.142, 9.526], [5.825, 8.817, 6.864], [10.436, 0.538, 5.919], [1.984, 2.187, 6.168], [4.359, 10.824, 4.417], [7.498, 0.525, 7.076], [0.167, 7.252, 8.332], [0.815, 9.885, 7.722], [3.279, 2.833, 3.993], [7.227, 9.531, 4.701], [6.168, 5.137, 1.317], [10.561, 1.922, 3.494], [9.41, 9.113, 6.446], [0.674, 4.592, 9.106], [8.072, 0.069, 0.059], [0.001, 10.843, 1.113], [1.714, 10.415, 3.725], [1.76, 8.433, 10.388], [9.447, 4.57, 4.214], [8.138, 3.292, 5.862], [2.097, 10.934, 10.462], [0.062, 7.071, 2.555], [1.771, 5.275, 4.258], [2.932, 6.668, 8.566], [4.168, 7.064, 0.385], [5.691, 1.776, 4.702], [3.63, 5.671, 2.404], [4.734, 8.335, 4.228], [2.5, 7.804, 3.593], [5.155, 6.465, 6.403], [8.656, 5.482, 1.666], [6.378, 6.293, 3.917], [2.267, 5.339, 10.873], [6.404, 0.042, 2.269], [4.252, 0.466, 0.452], [6.402, 3.365, 7.781], [3.309, 9.156, 1.574], [8.948, 5.09, 7.776], [3.04, 4.12, 7.582], [9.936, 10.154, 3.673], [7.972, 1.014, 4.621], [1.221, 2.522, 10.667], [5.866, 7.247, 9.069], [1.015, 4.116, 1.953], [9.628, 3.458, 0.392], [4.798, 4.615, 9.807], [7.923, 6.718, 5.856], [8.034, 2.946, 2.637], [10.262, 8.664, 0.087], [3.55, 3.413, 1.201], [8.6, 7.788, 2.648], [5.88, 8.052, 1.971], [10.809, 6.07, 0.005], [10.949, 4.16, 6.392], [7.787, 9.402, 8.897], [10.599, 6.688, 5.662], [7.892, 7.409, 0.193], [6.402, 2.45, 0.678], [1.936, 1.34, 2.029], [5.635, 9.578, 10.82], [7.587, 4.453, 10.139]], "Ti": [[6.302, 0.014, 3.979], [6.85, 8.397, 10.051], [2.573, 4.181, 2.933], [0.337, 10.088, 10.479], [0.93, 0.567, 6.887], [0.026, 8.466, 6.912], [9.022, 2.737, 4.06], [4.047, 5.234, 0.389], [8.057, 3.771, 8.597], [9.04, 10.411, 5.198]]}}, "run_times": ["melt and quench on the learned potential PET-MAD-S 1.6 (with VASP's single points, to correct its pressure), 6 runs (97 to 100 atoms): 3,934 to 12,431 s each on 4 vCPUs (AMD EPYC, Intel Xeon).", "r²SCAN+rVV10 relaxation in VASP, 6 runs (97 to 100 atoms): 605 to 1,493 s each on 16 vCPUs (AMD EPYC, Intel Xeon).", "r²SCAN response to a field in VASP, 4 runs (100 atoms): 1,758 to 3,675 s each on 16 vCPUs (AMD EPYC, Intel Xeon).", "r²SCAN+rVV10 force constants in VASP, 4 runs (100 atoms): 603 to 1,205 s each on 16 vCPUs (AMD EPYC, Intel Xeon).", "r²SCAN+rVV10 elastic constants in VASP, 6 runs (97 to 100 atoms): 1,129 to 1,944 s each on 16 vCPUs (AMD EPYC, Intel Xeon).", "HSE06 levels in VASP, 4 runs (100 atoms): 178 to 410 s each on 16 vCPUs (AMD EPYC, Intel Xeon).", "r²SCAN optical spectrum in VASP, 4 runs (100 atoms): 834 to 1,449 s each on 16 vCPUs (AMD EPYC, Intel Xeon).", "r²SCAN response to a field in VASP (again, by damped steps, as the Born charges had missed their sum rule) (100 atoms): 5,952 s on 16 vCPUs (AMD EPYC)."]}